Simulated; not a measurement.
{"formula": "KOsH2Cl8", "space_group": "P-1", "property": "electric field gradients and quadrupole couplings", "method": {"name": "r²SCAN+rVV10", "program": "dft", "known_error": "These runs use the DFT code's usual PAW data, as the ground state did."}, "notes": ["The gradients are for atoms at rest. Vzz is the tensor's principal value of largest size. A coupling is the size of eQVzz/h, for the isotope's tabulated quadrupole moment Q (Stone, IAEA, INDC(NDS)-0833, 2021). A site's number counts its element's sites in the structure's order.", "Spin–orbit coupling is left out, which can move the gradients at and beside Os. In our tests it moved some heavy elements' by next to nothing, and Bi's in Bi₂Se₃ by over half.", "We haven't compared a gradient at Os with measurement, so the known error doesn't cover it.", "The gradients are those of the magnetic state, whose order, uneven filling of the orbitals or slight distortion can give a site a gradient or an asymmetry that the structure's symmetry forbids. Where it makes a site's atoms differ, the largest is given. An NQR line leaves out the hyperfine field of that order, which would split it.", "Our tests had no ²H.", "The gradient at Os depends on how its open d shell is filled, which spin–orbit coupling, left out here, can change. In our tests on four salts of Fe with nearly degenerate d orbitals, the splittings were mostly 1.6 to 3 times too large.", "The remaining notes are on the crystal's structure and ground state.", "Without a U, the gap in r²SCAN+rVV10 of a compound with moments on an open d shell can be several times too narrow.", "With spin–orbit coupling a gap in r²SCAN+rVV10 is usually too narrow, so it needn't be nearer the real one than the gap without.", "The magnetic orders were compared without spin–orbit coupling, which is strong on Os, and can change which is lowest.", "r²SCAN+rVV10 can choose the wrong magnetic order, or give one to a crystal that really has none."], "caution": "Some of these results are doubtful; see the notes after them.", "structure": {"cell": {"a": 6.13, "b": 7.307, "c": 6.286, "alpha": 86.89, "beta": 97.17, "gamma": 101.49}, "sites": [["K", "1a", 0, 0, 0], ["Os", "1e", 0.5, 0.5, 0], ["H", "2i", 0.3692, 0.8068, 0.6025], ["Cl", "2i", 0.2026, 0.8955, 0.5595], ["Cl", "2i", 0.1542, 0.4308, 0.8033], ["Cl", "2i", 0.4181, 0.7707, 0.1121], ["Cl", "2i", 0.3528, 0.3361, 0.2939]], "relaxed_in": "r²SCAN+rVV10", "starting_structure": "a calculated one from the Alexandria database"}, "values": {"sites": {"K": {"Vzz_1e21_V_per_m2": -0.62, "asymmetry": 0.83, "isotope": "39K", "quadrupole_coupling_size_MHz": 0.902, "highest_NQR_line_MHz": 0.5}, "Os": {"Vzz_1e21_V_per_m2": -6.27, "asymmetry": 0.91, "Vzz_axis": "towards a neighbouring Cl", "isotope": "189Os", "quadrupole_coupling_size_MHz": 130, "highest_NQR_line_MHz": 73.6}, "H": {"Vzz_1e21_V_per_m2": 2.04, "asymmetry": 0.02, "isotope": "2H", "quadrupole_coupling_size_MHz": 0.141, "highest_NQR_line_MHz": 0.106}, "Cl1": {"Vzz_1e21_V_per_m2": 28.5, "asymmetry": 0.11, "isotope": "35Cl", "quadrupole_coupling_size_MHz": 56.3, "highest_NQR_line_MHz": 28.2}, "Cl2": {"Vzz_1e21_V_per_m2": 17.9, "asymmetry": 0.1, "isotope": "35Cl", "quadrupole_coupling_size_MHz": 35.3, "highest_NQR_line_MHz": 17.7}, "Cl3": {"Vzz_1e21_V_per_m2": 18.9, "asymmetry": 0.09, "isotope": "35Cl", "quadrupole_coupling_size_MHz": 37.3, "highest_NQR_line_MHz": 18.7}, "Cl4": {"Vzz_1e21_V_per_m2": 18.6, "asymmetry": 0.15, "isotope": "35Cl", "quadrupole_coupling_size_MHz": 36.8, "highest_NQR_line_MHz": 18.5}}}, "ground_state": {"method": "r²SCAN+rVV10", "program": "dft", "energy_above_hull_meV_per_atom": 12, "magnetic_order": "antiferromagnetic"}, "notes_on_the_results": {"notes": ["By Löwdin's projections in the DFT code, Os's d orbitals hold 6.15 electrons, and dxy + dx²−y² − (dxz + dyz)/2 − dz² is −0.02, with z along the axis of Vzz. These counts move charge from anions to cations, so they compare only between sites with like neighbours, and to about 0.03 electron. A positive imbalance makes Vzz more positive, but uneven p orbitals, which aren't counted, often outweigh it.", "Where the asymmetry is near 1, Vzz's sign and axis say little.", "The remaining notes are on the crystal's structure and ground state.", "The crystal's relaxation moved far from the starting structure.", "The crystal's strongest bonds, judged by their lengths, formed layers before its relaxation, and now form a three-dimensional network."]}, "run_times": {"this_property": ["r²SCAN+rVV10 single point with electric field gradients (24 atoms, 80 k-points, spin-polarised): 49 s on 16 vCPUs (Intel Xeon).", "r²SCAN+rVV10 single point (24 atoms, 80 k-points, spin-polarised): 42 s on 16 vCPUs (AMD EPYC).", "Together these used 24 vCPU-minutes."]}}